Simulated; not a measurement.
{"formula": "C6H10FNO4", "space_group": "P-1", "property": "effective masses", "method": {"name": "r²SCAN+rVV10 without spin–orbit coupling or phonons, as the bare bands' conductivity masses, averaged over each edge's carriers at 300 K", "program": "The DFT code and BoltzTraP2 26.3.1"}, "notes": ["A carrier's mass is the harmonic mean over directions.", "The distance to the next band is the least at one k-point, among the states within 0.1 eV of the edge.", "A density-of-states mass gives the effective density of states at 300 K, and can lie under the conductivity mass where a band isn't parabolic.", "Coordinates of k are in the reciprocal axes of the conventional cell.", "The remaining notes are on the crystal's structure and ground state.", "In a crystal of molecules, the gap in r²SCAN+rVV10 was typically 35 to 45% narrower than by G₀W₀ in our tests."], "caution": "Some of these results are doubtful; see the notes after them.", "structure": {"cell": {"a": 6.412, "b": 6.501, "c": 9.544, "alpha": 99.09, "beta": 100.34, "gamma": 100.61}, "sites": [["C", "2i", 0.069, 0.0469, 0.2753], ["C", "2i", 0.19, 0.6254, 0.8877], ["C", "2i", 0.2685, 0.7945, 0.334], ["C", "2i", 0.3012, 0.1334, 0.2598], ["C", "2i", 0.4072, 0.9421, 0.259], ["C", "2i", 0.4101, 0.8247, 0.1083], ["H", "2i", 0.0382, 0.2273, 0.6253], ["H", "2i", 0.0113, 0.1628, 0.3454], ["H", "2i", 0.0462, 0.0031, 0.8293], ["H", "2i", 0.0171, 0.5788, 0.8404], ["H", "2i", 0.2456, 0.5003, 0.5146], ["H", "2i", 0.2737, 0.7256, 0.825], ["H", "2i", 0.2596, 0.4858, 0.8948], ["H", "2i", 0.3079, 0.2052, 0.1647], ["H", "2i", 0.3903, 0.3894, 0.611], ["H", "2i", 0.3898, 0.2509, 0.3566], ["O", "2i", 0.2083, 0.7453, 0.0328], ["O", "2i", 0.2452, 0.419, 0.5922], ["O", "2i", 0.325, 0.6382, 0.3761], ["O", "2i", 0.4266, 0.1928, 0.9343], ["N", "2i", 0.0877, 0.8616, 0.3412], ["F", "2i", 0.3806, 0.0036, 0.6616]], "relaxed_in": "r²SCAN+rVV10", "starting_structure": "a measured one from the Crystallography Open Database"}, "values": {"electron_mass_mₑ": 6.8, "electron_masses_by_direction_mₑ": {"at 13° from b": 3.4, "at 14° from [10−1]": 9.3, "at 20° from [101]": 25}, "electron_density_of_states_mass_mₑ": 6.2, "effective_density_of_conduction_states_at_300_K_per_cm3": 3.9e+20, "conduction_bottom_at": "zone-boundary point k = (0, 0, 0.5)", "distance_to_the_next_conduction_band_eV": 0.09, "hole_mass_mₑ": 17, "hole_masses_by_direction_mₑ": {"at 6° from a": 8.8, "at 26° from [01−1]": 28, "at 14° from [011]": 43}, "hole_density_of_states_mass_mₑ": 15, "effective_density_of_valence_states_at_300_K_per_cm3": 1.5e+21, "valence_top_at": "near k = (0.04, −0.38, 0.21)", "distance_to_the_next_valence_band_eV": 0.01}, "ground_state": {"method": "r²SCAN+rVV10", "program": "dft", "energy_above_hull_meV_per_atom": 204, "magnetic_order": "none"}, "notes_on_the_results": {"notes": ["HSE06 puts the valence top near k = (0, 0.33, −0.5), so the holes' masses may differ from these.", "The remaining notes are on the crystal's structure and ground state.", "Its volume ends 6% smaller than in the measured structure from which it began. The calculation leaves out thermal and zero-point expansion."], "on_the_method": {"known_error": "We have no test on crystals of molecules or on bands as narrow as its electrons' and holes', whose masses depend strongly on the functional, and whose real carriers often hop as small polarons."}}, "run_times": {"this_property": ["r²SCAN+rVV10 single point with band energies, 5 runs (44 atoms, 30 k-points): from 7 s (bands at 1 k-point) to 28 s (bands at 320 k-points) on 16 vCPUs (AMD EPYC), summing to 86 s.", "BoltzTraP2, band interpolation and Boltzmann transport (44 atoms, 6 bands, 350 irreducible k-points): 3 s on 4 vCPUs (Intel Xeon).", "Together these used 23 vCPU-minutes."]}}